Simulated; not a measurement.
{"formula": "CaIrSn", "space_group": "P4/nmm", "property": "optical response and colour of a metal", "method": {"name": "r²SCAN+rVV10", "program": "dft", "known_error": "In our tests on 21 metals, its reflectance near 633 nm missed the measured one by 4 percentage points in the median, but by 19 to 28 in copper, TiN and AuAl₂, and in an earlier test by 38 in VN."}, "notes": ["The spectrum is that of independent particles, without local fields or spin–orbit coupling. The free electrons' damping isn't calculated, but taken as 0.1 eV. The transitions between bands are smeared by 0.1 eV, and their lifetimes, which would smooth peaks and dips, are left out.", "A reflectance is a flat surface's at normal incidence, and the colour is that of its mirror reflection in daylight. They and ε are means over polarisations. The film is free-standing and has that mean ε, and the sunlight is AM1.5G. The sphere is far smaller than the wavelength, and a value for a range is a mean over photon energy. The dip is the lowest clear local minimum from 390 to 750 nm, and its place is only rough.", "The lowest plasmon is taken as the first energy at which ε₁ rises through zero with an ε₂ under 2, or under 5 if that zero is sharp. The strongest peak of energy loss can lie far higher. Over 8 eV ε₁ often grazes zero, so the plasmon can be many eV wide, and another zero could have counted. Its energy hasn't been tested against measurement."], "caution": "The crystal's structure or ground state is in some doubt; see the notes after the results.", "structure": {"origin_choice": 2, "cell": {"a": 4.4, "c": 7.059}, "sites": [["Ca", "2c", 0.25, 0.25, 0.3074], ["Ir", "2a", 0.75, 0.25, 0], ["Sn", "2c", 0.25, 0.25, 0.7835]], "relaxed_in": "r²SCAN+rVV10", "starting_structure": "a guess, made by putting other elements into a known structure and scaling its cell"}, "values": {"unscreened_plasma_energy_of_free_electrons_eV": 3.39, "least_unscreened_plasma_energy_over_polarisations_eV": 2.91, "polarisation_of_plasmon_and_onset": "across c", "lowest_plasmon_eV": 12.44, "interband_onset_eV": null, "reflectance_percent": {"450 nm": 38, "550 nm": 45, "633 nm": 50, "650 nm": 51}, "permittivity_at_633_nm": {"ε1": 1.8, "ε2": 17}, "dip_in_reflectance": {"wavelength_nm": 440, "reflectance_percent": 38}, "interband_ε2": {"0.5 eV": 16, "0.75 eV": 5.0, "1 eV": 12, "1.25 eV": 21, "1.5 eV": 21, "2 eV": 16, "3 eV": 12, "5 eV": 7.1}, "colour_CIELAB": {"L*": 73, "a*": 1, "b*": 7, "C*": 7}, "sunlight_absorbed_by_an_opaque_piece_percent": 52, "daylight_through_a_10_nm_film_percent": 30, "width_of_hyperbolic_range_eV": 0.0, "absorption_of_a_small_sphere_in_water_um2_per_um3": {"400 to 700 nm": 17, "700 to 1350 nm": 4.9}, "mean_interband_ε2_from_800_to_2500_nm": 14}, "ground_state": {"method": "r²SCAN+rVV10", "program": "dft", "energy_above_hull_meV_per_atom": 28, "magnetic_order": "none"}, "notes_on_the_results": {"notes": ["The free electrons' plasma energy is 3.39 eV (3.6 across c and 2.9 along c). The plasmon is given for light polarised across c, where the crystal conducts best. That polarisation's ε₁ first rises through zero at 0.71 eV, but with an ε₂ of 5.6 that is too damped to count as a plasmon. The lowest zero that is sharp, or has little loss, is the plasmon at 12.44 eV.", "Up to 8 eV, the mean ε₂ of the transitions between bands has local peaks of 23 at 1.4 eV and 8.0 at 4.7 eV. For light polarised across c, the ε₂ of the transitions between bands is already over 1 at 0.3 eV, the lowest energy that is looked at, so no onset is given. A clear window, in which it stays under 1 just above the plasmon, is looked for only where the plasmon lies under 5 eV.", "At 633 nm, by axis, ε is 4.2 + 20i across c and −3.0 + 8.8i along c. Depending on the polarisation, it reflects 51% across c and 49% along c, a contrast of 3 points by the unrounded values.", "Between 0.5 and 5 eV, a small sphere of it in water absorbs with its most prominent peak at 0.68 eV, where its cross-section for each volume is 9.8 μm² per μm³ and ε is −2.9 + 5.6i for the polarisation that absorbs most. By 5 eV that cross-section has risen further, to 65. The sphere's plasmon needs ε₁ near −3.5 and a small ε₂.", "From 3.06 eV to 4.53 eV, ε₁ is negative for one polarisation and positive for another, and that is the widest of several such stretches. But to count as hyperbolic it has to be larger in size than ε₂ in both, and no such range is 0.05 eV wide. Within that stretch it comes nearest at 3.64 eV, where ε is −5.2 + 7.3i across c and 6.6 + 6.4i along c.", "The remaining notes are on the crystal's structure and ground state.", "The crystal's relaxation moved far from the starting structure.", "The crystal's strongest bonds, judged by their lengths, formed layers before its relaxation, and now form a three-dimensional network.", "The crystal lies 28 meV per atom above another structure of this formula, one from OQMD in space group Pnma."]}, "run_times": {"this_property": ["r²SCAN+rVV10 single point with independent-particle optics (6 atoms, 400 k-points, 100-point k-mesh for the optics, 101 bands, k·p interpolation between the k-points): 77 s on 4 vCPUs (Intel Xeon)."]}}